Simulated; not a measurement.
{"formula": "BaZrNb2O8", "space_group": "P-3m1", "property": "effective masses", "method": {"name": "r²SCAN without spin–orbit coupling or phonons, as the bare bands' conductivity masses, averaged over each edge's carriers at 300 K", "program": "The DFT code and BoltzTraP2 26.3.1", "known_error": "We have no test on bands as narrow as its holes', whose masses depend strongly on the functional, and whose real carriers often hop as small polarons, while in our tests the electrons' masses of 12 semiconductors were 8% off HSE06's."}, "notes": ["A carrier's mass is the harmonic mean over directions.", "The distance to the next band is the least at one k-point, among the states within 0.1 eV of the edge.", "The remaining notes are on the crystal's structure and ground state.", "In a wide-gap oxide of Ti, V, Nb, Ta, Mo or W, the gap in r²SCAN is typically 0 to 15% below the measured edge of absorption, by our tests."], "structure": {"cell": {"a": 5.902, "c": 7.245}, "sites": [["Ba", "1a", 0, 0, 0], ["Zr", "1b", 0, 0, 0.5], ["Nb", "2d", "1/3", "2/3", 0.2437], ["O", "2d", "1/3", "2/3", -0.0013], ["O", "6i", 0.1583, 0.8417, 0.319]], "relaxed_in": "r²SCAN", "starting_structure": "a calculated one from the Alexandria database"}, "values": {"electron_mass_mₑ": 1.2, "electron_masses_by_direction_mₑ": {"in the ab plane": 0.89, "along c": 2.9}, "electron_density_of_states_mass_mₑ": 1.9, "effective_density_of_conduction_states_at_300_K_per_cm3": 6.8e+19, "conduction_bottom_at": "Γ", "distance_to_the_next_conduction_band_eV": 0.0, "hole_mass_mₑ": 3.4, "hole_masses_by_direction_mₑ": {"in the ab plane": 3.2, "along c": 3.6}, "hole_density_of_states_mass_mₑ": 7.8, "effective_density_of_valence_states_at_300_K_per_cm3": 5.4e+20, "valence_top_at": "M", "distance_to_the_next_valence_band_eV": 0.03}, "ground_state": {"method": "r²SCAN", "program": "dft", "energy_above_hull_meV_per_atom": 127, "magnetic_order": "none"}, "notes_on_the_results": {"notes": ["Two bands meet at the conduction bottom, to within 5 meV."]}, "run_times": {"this_property": ["r²SCAN single point with band energies (12 atoms, 4×4×4 k-mesh, bands at 38 k-points): 11 s on 4 vCPUs (AMD EPYC).", "r²SCAN single point with band energies, 4 runs (12 atoms, 4×4×4 k-mesh): from 8 s (bands at 233 k-points) to 12 s (bands at 320 k-points) on 16 vCPUs (AMD EPYC), summing to 41 s.", "BoltzTraP2, band interpolation and Boltzmann transport (12 atoms, 8 bands, 490 irreducible k-points): 6 s on 4 vCPUs (Intel Xeon).", "Together these used 12 vCPU-minutes."]}}